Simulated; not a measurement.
{"formula": "Ca2NiPdZn", "space_group": "Imm2", "property": "plasma frequency and Fermi velocity", "method": {"name": "r²SCAN", "program": "The DFT code and BoltzTraP2 26.3.1", "known_error": "In our tests on 28 metals, its plasma frequencies missed the measured ones by 13% in the median and were mostly too high, most of all in the magnets Fe and FeSn, at 1.7 and 2.6 times the measured."}, "notes": ["BoltzTraP2 interpolated the bands from 331 irreducible k-points. The sums over the Fermi surface are at 300 K, without spin–orbit coupling. The plasma frequency is Drude's, unscreened. All electrons are taken to have one mean free path λ, which isn't calculated. Correlations that make electrons heavier are left out."], "structure": {"cell": {"a": 4.176, "b": 8.743, "c": 5.499}, "sites": [["Ca", "4d", 0, 0.3015, 0], ["Ni", "2a", 0, 0, 0.2478], ["Pd", "2a", 0, 0, 0.7339], ["Zn", "2b", 0, 0.5, 0.5161]], "relaxed_in": "r²SCAN", "starting_structure": "a calculated one from the Open Quantum Materials Database"}, "values": {"plasma_frequency_eV": 4.81, "rms_fermi_velocity_1e5_m_per_s": 6.21, "resistivity_times_mean_free_path_1e-16_ohm_m2": 13.8, "lowest_plasma_frequency_eV": 4.26, "highest_plasma_frequency_eV": 5.52, "resistivity_times_mean_free_path_along_best_axis_1e-16_ohm_m2": 10.8, "resistivity_times_mean_free_path_along_worst_axis_1e-16_ohm_m2": 17.7}, "ground_state": {"method": "r²SCAN", "program": "dft", "energy_above_hull_meV_per_atom": 6, "magnetic_order": "none"}, "notes_on_the_results": {"notes": ["The plasma frequency is 5.52 eV along a, 4.57 along c and 4.26 along b, with a root mean square of 4.81. On their own k-mesh, these sums have 0.46 states per eV and atom at the Fermi level.", "The resistivity times λ is 10.8 × 10⁻¹⁶ Ω m² along a, 14.7 along c and 17.7 along b, with a harmonic mean of 13.8."]}, "run_times": {"this_property": ["r²SCAN single point with band energies, 3 runs (5 atoms, 480 k-points): from 23 s (bands at 130 k-points) to 37 s (bands at 331 k-points) on 4 vCPUs (AMD EPYC), summing to 89 s.", "BoltzTraP2, band interpolation and Boltzmann transport, 2 runs (5 atoms, 4 bands): 5 s (130 irreducible k-points) and 6 s (331 irreducible k-points) on 4 vCPUs (AMD EPYC).", "Together these used 6.7 vCPU-minutes."]}}